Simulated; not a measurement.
{"material": "amorphous Si₇₄Sr₂₆ oxide", "family": "silicate glasses and oxynitrides", "design": {"base": "Si", "second": "Sr", "second_percent": 26, "third": null, "third_percent": 0, "fourth": null, "fourth_percent": 0, "nitrogen": 0}, "nominal_atomic_percent": {"O": 63.5, "Si": 27.01, "Sr": 9.49}, "method": "One cell of this glass, which learned potentials quenched from the melt and DFT then relaxed. One cell's values scatter about the glass's. Springs kept the hot anions from pairing. So fast a quench leaves more disorder than a real glass has, and the composition may really crystallise or unmix. VASP then calculated the cells in r²SCAN+rVV10 at one k-point, without spin. A cell counts as relaxed if no force is over 0.15 eV/Å. A learned potential proposes how the ions follow a strain or a field, and directions in which it slides are pinned. That can leave one cell's modulus a fifth too high. The moduli are Voigt's averages, an upper bound. Neighbours are counted within 1.32 times the cation's usual distance to its three nearest anions, and their means are over the cations. The mean bond length averages each kind of bond's median. The formation energy is from the elements' crystals and molecules, whose runs had their own cutoff and k-meshes, with no correction. The electrons' responses are plain r²SCAN's. The spectrum is of independent electrons on a finer mesh, with the empty bands raised by HSE06's shift. Tauc's line is fitted where α is 30,000 to 200,000 per cm, and no gap is given where it ends well below the cells' lowest transitions. The index is at 633 nm, from ε∞ in a finite field, with that spectrum's dispersion.", "check_against_measurements": {"summary": "Against measurements on dense films and bulk glasses of oxides and oxynitrides, this method's mean error, and its root-mean-square error in a change, were: density 1% low and 5% (45 cases); Young's modulus 18% low and 21% (29 cases); index 1% high and 3% (34 cases); dielectric constant κ 3% low and 37% (76 cases); Tauc gap 13% low and 23% (31 cases, and 1 with no value). Over amorphous materials of all sorts, they were 1% high and 2% for 50 bond lengths, and 1% high and 13% for 53 coordination numbers. No formation energy or thermal conductivity was compared.", "properties": {"density": {"bar": "met", "least_change_taken_as_resolved": "12%"}, "Young's modulus": {"bar": "missed, with an error in a change of 21% (23% among films), against a bar of 11% and 64% for predicting no change", "least_change_taken_as_resolved": "26%"}, "refractive index": {"bar": "missed, with an error in a change of 4.1% among films, against a bar of 3.5% and 19% for predicting no change", "least_change_taken_as_resolved": "7%"}, "dielectric constant κ": {"bar": "missed, with an error in a change of 37% (45% among films), against a bar of 15% and 90% for predicting no change", "least_change_taken_as_resolved": "57%"}, "Tauc gap": {"bar": "missed, with an error in a change of 23%, against a bar of 9% and 39% for predicting no change", "least_change_taken_as_resolved": "26%"}, "mean bond length": {"bar": "missed, with an error in a change of 2.7% among films, against a bar of 2% and 22% for predicting no change", "least_change_taken_as_resolved": "4%"}, "mean coordination number": {"bar": "missed, with an error in a change of 13% (15% among films), against a bar of 10% and 69% for predicting no change", "least_change_taken_as_resolved": "17%"}}}, "atoms_in_the_cell": {"O": 63, "Si": 27, "Sr": 9}, "density_g_per_cm3": 2.896, "youngs_modulus_gpa": 53.171, "mean_coordination": 4.528, "mean_bond_length_angstrom": 1.94, "formation_energy_ev_per_atom": -3.072, "bulk_modulus_gpa": 32.747, "shear_modulus_gpa": 21.625, "failures": [], "structure_from_the_learned_potential": {"cubic_cell_side_angstrom": 11.383, "positions_angstrom": {"O": [[7.444, 1.005, 10.351], [0.946, 7.324, 6.812], [9.879, 7.578, 2.317], [4.898, 9.545, 6.589], [5.198, 8.695, 10.45], [6.966, 3.895, 9.04], [6.103, 7.509, 8.199], [2.479, 3.338, 5.668], [6.176, 7.934, 4.71], [4.889, 0.398, 0.161], [7.539, 5.706, 3.407], [0.373, 9.559, 1.886], [7.688, 0.853, 5.602], [7.627, 9.894, 10.407], [5.855, 2.72, 11.233], [6.411, 5.165, 11.351], [0.603, 10.264, 10.76], [2.693, 0.912, 7.844], [9.4, 3.876, 3.595], [11.354, 6.442, 8.97], [9.137, 9.968, 1.351], [4.432, 6.305, 9.958], [4.009, 0.317, 2.645], [5.007, 1.676, 4.672], [3.235, 7.728, 5.742], [1.779, 7.981, 0.204], [10.073, 4.203, 8.546], [10.148, 2.078, 7.109], [2.422, 2.156, 10.353], [0.781, 0.596, 6.141], [2.272, 9.894, 6.966], [3.536, 8.168, 8.411], [10.496, 2.027, 2.03], [9.827, 9.741, 3.808], [0.952, 2.867, 8.354], [6.913, 3.284, 4.326], [3.133, 0.09, 5.182], [8.432, 3.491, 11.332], [0.079, 4.205, 6.228], [10.322, 1.569, 4.573], [2.725, 10.382, 0.879], [7.509, 9.631, 5.994], [6.952, 0.965, 1.64], [4.501, 3.936, 3.27], [9.787, 10.962, 6.423], [7.7, 11.303, 8.044], [8.254, 4.834, 5.872], [0.635, 3.471, 3.729], [9.836, 8.638, 10.674], [11.202, 4.7, 10.929], [3.669, 4.876, 0.546], [3.574, 3.262, 8.153], [1.697, 5.707, 4.798], [5.236, 9.554, 1.548], [5.077, 7.007, 1.084], [4.985, 3.95, 5.95], [8.98, 6.043, 10.119], [9.796, 11.117, 9.667], [7.365, 8.077, 0.673], [11.196, 9.048, 8.497], [2.972, 5.501, 7.042], [9.689, 7.379, 7.02], [5.565, 10.512, 4.35]], "Si": [[5.747, 8.397, 0.543], [10.254, 9.135, 2.393], [8.522, 9.106, 0.128], [1.391, 9.446, 0.604], [11.043, 7.572, 7.794], [6.367, 1.209, 0.22], [8.041, 4.489, 4.326], [1.21, 4.157, 5.059], [10.57, 2.74, 3.424], [10.752, 9.746, 9.876], [8.155, 11.03, 6.496], [3.494, 8.851, 6.944], [10.347, 5.362, 9.746], [4.215, 10.795, 1.278], [2.242, 0.066, 6.543], [2.155, 6.572, 6.11], [8.144, 11.169, 9.58], [3.54, 4.0, 6.731], [4.912, 7.689, 9.177], [4.421, 0.263, 4.228], [5.998, 9.329, 5.41], [7.029, 3.778, 10.628], [11.039, 3.376, 7.554], [10.608, 0.91, 6.031], [4.895, 5.719, 0.034], [2.429, 2.234, 8.788], [5.29, 3.228, 4.429]], "Sr": [[1.929, 6.005, 10.507], [8.449, 0.331, 3.229], [7.839, 6.057, 8.0], [8.827, 5.682, 1.194], [3.571, 2.622, 1.056], [5.076, 6.314, 3.467], [7.318, 2.766, 6.997], [8.802, 7.671, 4.722], [10.509, 2.311, 11.089]]}}, "structure_relaxed_by_dft": {"cubic_cell_side_angstrom": 11.357, "positions_angstrom": {"O": [[7.601, 0.848, 10.575], [0.961, 7.227, 6.801], [9.797, 7.633, 2.242], [4.84, 9.554, 6.63], [5.166, 8.644, 10.425], [6.938, 3.94, 8.915], [5.917, 7.429, 8.127], [2.525, 3.286, 5.646], [6.193, 7.906, 4.806], [4.946, 0.314, 0.163], [7.503, 5.747, 3.351], [0.312, 9.625, 1.868], [7.649, 0.852, 5.597], [7.698, 9.702, 10.19], [5.816, 2.635, 10.986], [6.304, 5.111, 11.268], [0.716, 10.173, 10.712], [2.607, 0.886, 7.855], [9.437, 3.976, 3.534], [11.293, 6.413, 8.97], [9.041, 9.992, 1.249], [4.279, 6.292, 9.969], [4.034, 0.258, 2.658], [5.089, 1.682, 4.59], [3.238, 7.704, 5.734], [1.761, 7.889, 0.384], [10.026, 4.193, 8.508], [10.169, 2.061, 7.126], [2.47, 2.145, 10.366], [0.79, 0.636, 6.013], [2.2, 9.874, 6.867], [3.412, 8.193, 8.425], [10.393, 2.013, 2.022], [9.687, 9.803, 3.742], [0.984, 2.924, 8.39], [6.99, 3.297, 4.296], [3.193, 0.159, 5.206], [8.344, 3.489, 11.236], [0.113, 4.17, 6.206], [10.213, 1.635, 4.577], [2.763, 10.286, 0.919], [7.472, 9.617, 6.146], [6.746, 1.253, 1.762], [4.563, 3.98, 3.257], [9.769, 10.95, 6.407], [7.749, 0.077, 8.082], [8.292, 4.917, 5.806], [0.66, 3.409, 3.714], [9.924, 8.566, 10.677], [11.025, 4.696, 10.947], [3.598, 4.826, 0.59], [3.616, 3.196, 8.123], [1.744, 5.651, 4.772], [5.296, 9.486, 1.567], [5.053, 6.956, 1.091], [5.042, 3.915, 5.93], [8.867, 6.067, 10.043], [9.859, 11.051, 9.66], [7.363, 8.003, 0.612], [11.228, 9.006, 8.455], [3.029, 5.455, 7.011], [9.671, 7.391, 6.989], [5.597, 10.47, 4.396]], "Si": [[5.746, 8.325, 0.53], [10.152, 9.197, 2.334], [8.538, 9.006, 0.054], [1.401, 9.393, 0.657], [11.034, 7.53, 7.766], [6.36, 1.222, 0.249], [8.062, 4.552, 4.267], [1.251, 4.104, 5.039], [10.53, 2.758, 3.4], [10.815, 9.681, 9.852], [8.14, 11.04, 6.528], [3.431, 8.84, 6.939], [10.236, 5.358, 9.712], [4.251, 10.715, 1.296], [2.222, 0.087, 6.504], [2.188, 6.517, 6.093], [8.208, 11.099, 9.584], [3.595, 3.951, 6.71], [4.78, 7.65, 9.162], [4.469, 0.265, 4.233], [5.986, 9.307, 5.501], [6.955, 3.777, 10.499], [11.045, 3.377, 7.556], [10.582, 0.925, 5.994], [4.801, 5.681, 0.043], [2.446, 2.226, 8.796], [5.363, 3.239, 4.393]], "Sr": [[1.806, 5.921, 10.623], [8.322, 0.425, 3.219], [7.76, 6.131, 7.908], [8.779, 5.658, 1.16], [3.652, 2.575, 1.094], [5.023, 6.37, 3.501], [7.436, 2.822, 6.926], [8.777, 7.69, 4.691], [10.37, 2.279, 11.057]]}}, "run_times": ["melt and quench on the learned potential PET-MAD-S 1.6 (with VASP's single points, to correct its pressure), 6 runs (99 to 101 atoms): 3,252 to 3,544 s each on 4 vCPUs (Intel Xeon).", "r²SCAN+rVV10 relaxation in VASP, 6 runs (99 to 101 atoms): 324 to 1,350 s each on 16 vCPUs (AMD EPYC).", "r²SCAN response to a field in VASP, 4 runs (99 to 101 atoms): 1,413 to 1,972 s each on 16 vCPUs (AMD EPYC).", "r²SCAN response to a field in VASP (again, by damped steps, as the Born charges had missed their sum rule), 3 runs (99 to 101 atoms): 1,005 to 2,810 s each on 16 vCPUs (AMD EPYC, Intel Xeon).", "r²SCAN+rVV10 force constants in VASP, 4 runs (99 to 101 atoms): 400 to 746 s each on 16 vCPUs (AMD EPYC, Intel Xeon).", "r²SCAN+rVV10 elastic constants in VASP, 6 runs (99 to 101 atoms): 628 to 1,229 s each on 16 vCPUs (AMD EPYC, Intel Xeon).", "HSE06 levels in VASP, 4 runs (99 to 101 atoms): 130 to 223 s each on 16 vCPUs (AMD EPYC).", "r²SCAN optical spectrum in VASP, 4 runs (99 to 101 atoms): 413 to 569 s each on 16 vCPUs (AMD EPYC, Intel Xeon)."]}